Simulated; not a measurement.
{"formula": "YCr6S8", "space_group": "R-3", "property": "magnetic ground state among collinear orders", "method": {"name": "r²SCAN", "program": "dft", "known_error": "On metals of V to Ni other than oxides and halides in our tests, it told rightly whether a magnet has a net moment or is an antiferromagnet in 82 of 96, made strong magnets' net moments 14% too large on average, and gave moments to 13 of 22 that have no magnetic order. Its competing phases and elements may have used any of our builds. Put on one zero, their energies agreed within 0.13 meV per atom in nine of ten, but about one magnetic run in fifty ended in another state."}, "notes": ["The moments are spins alone, and a site's is that within a sphere whose radius is about 0.4 of its atom's shortest bond.", "A label such as S2 counts that element's sites, in the structure's order.", "Plain r²SCAN's moments in the antiferromagnetic metals that we tested were about right where the measured ones are large, but 1 to 2 μB too high where those are about 2 μB or less. Plain r²SCAN also gives moments, small or large, to many metals that have no magnetic order.", "r²SCAN's large moments on Cr made several metals' volumes over 5% too large in our tests.", "r²SCAN puts the magnetic metals Cr, Fe and Co too low in energy beside many of their compounds, so this crystal's energy above the hull may be too high."], "caution": "Some of these results are doubtful; see the notes after them.", "values": {"magnetic_order": "antiferromagnetic", "kind_of_order_is_decided_in_this_method": true, "net_moment_μB_per_formula_unit": 0.0, "site_moments_μB": {"Cr": [2.85, -2.85, 2.82, -2.82], "S2": [0.03, -0.03, 0.0]}, "list_of_orders_from_another_structure_or_filling": [{"order": "the ground state's order (spins opposed in all of the Cr–Cr pairs at 2.80 Å, 2/3 at 3.03 Å, 2/3 at 3.05 Å and 1/3 at 4.37 Å)", "energy_meV_per_magnetic_atom": -207}, {"order": "spins opposed in all of the Cr–Cr pairs at 2.80 Å, 2/3 at 3.03 Å, 1/3 at 3.05 Å and 2/3 at 4.37 Å", "energy_meV_per_magnetic_atom": -155}, {"order": "spins opposed in all of the Cr–Cr pairs at 2.80 Å, none at 3.03 Å, all at 3.05 Å and none at 4.37 Å", "energy_meV_per_magnetic_atom": -153}, {"order": "spins opposed in none of the Cr–Cr pairs at 2.80 Å, 2/3 at 3.03 Å, 2/3 at 3.05 Å and 2/3 at 4.37 Å", "energy_meV_per_magnetic_atom": -108}, {"order": "parallel spins", "energy_meV_per_magnetic_atom": 0}]}, "structure": {"cell": {"a": 9.122, "c": 11.152}, "sites": [["Y", "3a", 0, 0, 0], ["Cr", "18f", 0.0236, 0.1942, 0.3919], ["S", "6c", 0, 0, 0.2446], ["S", "18f", 0.0102, 0.3912, 0.2512]], "relaxed_in": "r²SCAN", "starting_structure": "a guess, made by putting other elements into another crystal's structure, and relaxing or resizing it with learned potentials"}, "ground_state": {"method": "r²SCAN", "program": "dft", "energy_above_hull_meV_per_atom": 79}, "notes_on_the_results": {"notes": ["By their coarse meshes of k-points, the list's energies can be several meV off.", "The runs in the list of orders had another structure, spin state or filling of the orbitals than the ground state, so their energies don't measure the coupling of its spins.", "Spins are opposed in 7/9 of the Cr–Cr pairs at 2.90 Å and in 2/3 at 2.93 Å.", "This is the lowest state found from 30 collinear starts. The list's distances and energies, per Cr, are from rougher runs with fewer k-points, on one structure from earlier in the search, far from the final one. With the two compared states relaxed and with the full k-points, this state lies 212 meV per Cr below parallel spins. The list leaves out further states, from −73 up.", "By our own fit to the orders' energies, the couplings compete. So a non-collinear order, which this search leaves out, is likely to be lower on the undistorted crystal, although this order's distortion can make up for that.", "Parallel spins gain 280 meV per Cr when they are relaxed from the opposed order's symmetrised structure and larger moments. That shifts atoms by up to 0.31 Å, and the gain includes any tilts or other moves that come with it. The comparison of the orders is with that state.", "In its magnetic order, a distortion strains the crystal by up to 1.3% and shifts atoms by up to 0.07 Å, which is averaged out in the structure that is given. Before that averaging, 2/3 of Cr has 5 S at 2.35 to 2.47 Å and 1/3 has 5 S at 2.35 to 2.47 Å.", "The ground state's bands, in r²SCAN, touch or overlap only slightly, and that functional can close a real gap."]}}